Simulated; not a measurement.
{"material": "amorphous SiO₂/largely crystalline HfO₂ with an oxide layer of 75% Sr and 25% La", "family": "dipole layers between amorphous silica and largely crystalline hafnia", "design": {"dopant": "La", "codopant": "Sr", "share": 75}, "added_cations_1e14_per_cm2": {"La": 1.81, "Sr": 5.44}, "method": "Learned potentials made this structure. NEP89 quenched the two films, and PET-MAD relaxed them, and then, with every mass set to 25 u, melted the middle of the stack at 5000 K, held it at 3200 K for 4.5 ps, cooled it to 1400 K in 9 ps and then to 100 K, and relaxed it. r²SCAN at 500 eV (PAW, Γ point, dipole correction) then relaxed it for up to 12 steps, towards 0.12 eV/Å. Atoms tagged 0 stayed where the potentials put them, and those tagged 2 moved as one body. The undoped stacks' and crystalline oxides' values were calculated beforehand in the DFT code, with the same PAW files. A threshold shift is the vacuum step of a blank, which is the same stack with a layer of HfO₂, less this stack's.", "check_against_measurements": "This method missed its check: for six elements, differences between mean shifts were 0.32 V off, where 0.25 was allowed and predicting no change gives 0.44. That supports a large change's direction, and not its size. The other quantities are unchecked. Measured with Sr alone, in other stacks: the most negative of five caps of unknown dose (Kirsch et al., Applied Physics Letters, 2008), whose shifts were 0.25 to 0.6 V in size (Sivasubramani et al., VLSI Symposium 2007).", "limits": "There is no silicon channel, gate metal or fixed charge, and the layer was put at the interface by hand. The potentials have no explicit long-range electrostatics. PET-MAD's energies favour large dipoles more than r²SCAN's do, so it probably exaggerates differences between layers. The slab's free faces can set its gap. The melt's height is fixed by an assumed volume for each oxide, which the added thickness mostly repeats.", "note": "This is one small glass. Its step scatters from glass to glass by 0.6 to 1.2 V, depending on the layer, so only the mean of many is a prediction. A state's shares are as the DFT code divides it among the atoms, and another division would give other shares.", "zero_of_the_shifts": "The blank only adds HfO₂ to HfO₂, which should shift nothing, yet its vacuum step lies 0.26 ± 0.05 V from that of the stack with no layer, for an unknown cause. So the zero of these shifts is unsure by about that much, and those from the blank were mostly more negative than the measured ones.", "threshold_shift_of_all_cells_V": {"mean": -1.017, "standard_error": 0.077, "cells": 128, "mean_from_the_stack_with_no_layer": -0.752}, "r2SCAN": {"vacuum_step_hafnia_less_silica_eV": 1.743, "slab_gap_eV": 3.483, "highest_filled_state_shares": {"Si": 0.0, "O": 0.92, "Hf": 0.02, "La": 0.03, "Sr": 0.02}, "lowest_empty_state_shares": {"Si": 0.3, "O": 0.67, "Hf": 0.0, "La": 0.0, "Sr": 0.02}, "threshold_shift_V": -2.139, "largest_force_left_eV_per_angstrom": 0.107, "dopants": {"La": {"effective_coordination_number": 5.28, "oxygen_bond_angstrom": 2.416, "share_of_its_oxygens_on_Si": 0.6, "share_of_its_oxygens_on_Hf": 0.4}, "Sr": {"effective_coordination_number": 5.57, "oxygen_bond_angstrom": 2.517, "share_of_its_oxygens_on_Si": 0.41, "share_of_its_oxygens_on_Hf": 0.66}}, "Si_O_Si_bridges": 41, "oxygens_on_one_Si": 13, "O_O_bonds": 0}, "structure_from_the_learned_potentials": {"cell_angstrom": [10.5, 10.5, 30.0], "elements": "Si O O Si Si Si Si O O Si Si O Si O O O O O O Si O O Si O O O O Si O Si O Si O O O O O O Si O O O Si O Si O Si Si O Si O Si Si O O Si O O O O O O O Si O Si O O O O O O O O O O Hf O O O O O O Hf Hf O Hf Hf Hf Hf O Hf O O Hf Hf Hf O O O O O O Hf Hf O O O O O O O Hf O O Hf O O O O O Hf O Hf O O O O O O O Hf O Hf O Hf Hf O O O Hf O Hf Hf La O O Sr Sr Sr O O La O O Sr O Sr O O Sr", "tags": "11100111110010101000110110011010100010101011100001110010100110110111010111121121121111111211121121112122112111212211122121112212122112112111221111111111111111111", "positions_angstrom": [[8.325, 9.275, 14.246], [4.421, 4.521, 10.47], [1.298, 8.268, 13.838], [3.596, 3.694, 6.516], [5.059, 10.08, 8.336], [7.244, 4.381, 13.536], [3.437, 5.265, 11.523], [10.444, 9.879, 12.218], [10.159, 1.836, 11.656], [0.111, 8.338, 12.823], [6.963, 6.134, 8.103], [6.933, 4.547, 8.394], [9.592, 7.089, 10.448], [4.485, 0.013, 5.126], [4.095, 6.518, 12.172], [4.47, 0.942, 7.64], [1.918, 0.312, 10.96], [0.477, 1.61, 7.783], [4.698, 9.013, 7.188], [1.615, 8.083, 6.975], [2.883, 4.041, 12.476], [10.366, 5.924, 9.3], [4.222, 6.594, 6.469], [0.151, 4.312, 11.36], [8.325, 3.474, 10.494], [10.227, 4.294, 7.125], [6.672, 10.283, 8.502], [3.512, 0.653, 10.712], [3.82, 3.429, 14.948], [5.058, 1.201, 6.122], [8.717, 3.6, 13.073], [3.952, 9.093, 5.724], [8.997, 8.262, 9.631], [4.401, 7.62, 5.188], [2.312, 8.982, 5.766], [0.42, 6.954, 6.902], [6.509, 3.13, 14.299], [8.428, 6.353, 7.401], [4.408, 3.243, 9.534], [5.656, 6.439, 7.211], [0.272, 7.405, 11.497], [4.059, 3.789, 8.063], [0.299, 0.45, 11.07], [3.404, 2.055, 9.934], [7.277, 3.266, 9.302], [4.502, 2.638, 5.672], [7.608, 0.792, 7.604], [0.862, 3.185, 7.6], [8.03, 2.126, 8.475], [6.943, 6.348, 11.295], [7.733, 10.267, 13.112], [0.977, 4.869, 10.125], [9.959, 5.845, 7.641], [2.048, 3.235, 6.5], [8.573, 6.11, 11.2], [10.395, 0.1, 8.037], [6.65, 6.685, 9.634], [1.39, 3.783, 9.027], [3.802, 5.15, 5.868], [4.342, 10.008, 9.78], [10.087, 0.171, 9.647], [8.996, 0.065, 7.174], [6.557, 4.954, 12.125], [2.638, 4.202, 14.093], [0.916, 9.347, 7.776], [9.428, 3.301, 11.649], [5.886, 2.574, 9.72], [4.504, 9.154, 14.322], [6.688, 1.162, 6.287], [2.196, 5.75, 10.55], [2.917, 7.122, 7.384], [6.563, 7.661, 12.088], [2.636, 0.044, 18.294], [0.938, 8.465, 20.336], [4.27, 2.768, 20.569], [6.832, 0.362, 24.874], [5.566, 3.034, 16.285], [9.106, 10.122, 20.245], [8.762, 6.138, 23.234], [3.71, 7.298, 16.369], [1.773, 3.497, 20.113], [10.026, 4.098, 22.493], [8.432, 8.28, 17.93], [7.793, 9.916, 16.918], [4.068, 5.933, 17.713], [5.237, 5.037, 16.38], [2.726, 9.158, 19.871], [8.319, 2.488, 18.567], [0.325, 2.463, 21.49], [5.36, 5.938, 23.744], [9.156, 7.574, 21.038], [5.703, 2.371, 21.893], [2.222, 4.977, 17.537], [3.672, 9.529, 23.702], [7.173, 10.304, 20.182], [10.423, 6.034, 21.935], [7.698, 7.716, 22.528], [6.996, 1.882, 20.087], [4.23, 0.672, 12.114], [5.954, 6.456, 18.577], [6.744, 4.939, 24.718], [1.378, 3.278, 14.666], [0.464, 7.639, 22.998], [5.592, 9.98, 23.684], [5.242, 7.044, 20.288], [6.552, 8.541, 20.951], [7.506, 2.804, 22.785], [6.224, 6.226, 21.934], [0.106, 5.759, 19.942], [3.635, 7.996, 21.376], [2.084, 2.601, 22.619], [3.88, 7.975, 18.855], [2.836, 0.673, 22.447], [6.158, 8.008, 23.854], [9.16, 0.811, 17.712], [10.009, 7.604, 18.962], [9.529, 3.564, 17.257], [6.477, 0.394, 22.067], [4.718, 4.225, 22.721], [3.797, 0.214, 20.703], [3.605, 6.669, 24.246], [3.118, 4.352, 21.468], [3.818, 0.958, 15.488], [0.65, 0.221, 17.562], [8.64, 9.395, 23.146], [9.984, 0.93, 22.589], [0.714, 8.754, 17.733], [8.997, 2.525, 24.824], [1.36, 2.239, 17.915], [1.933, 5.764, 22.212], [4.552, 1.415, 23.271], [0.497, 4.386, 18.44], [1.397, 0.882, 20.587], [8.274, 1.054, 23.705], [6.398, 10.064, 18.378], [10.264, 9.422, 21.845], [8.398, 4.181, 23.919], [9.717, 3.072, 19.848], [10.145, 6.139, 17.57], [4.026, 2.54, 17.645], [2.555, 7.797, 23.002], [1.551, 9.728, 22.75], [2.926, 1.872, 19.342], [2.54, 2.292, 16.141], [4.92, 6.931, 14.229], [7.419, 5.592, 14.535], [3.913, 5.49, 20.021], [7.341, 9.488, 10.854], [7.688, 5.859, 16.931], [2.454, 10.284, 13.741], [9.212, 10.138, 15.317], [6.911, 3.52, 17.655], [5.696, 0.56, 13.979], [7.124, 8.784, 15.284], [6.697, 1.114, 16.15], [4.444, 9.513, 16.896], [2.627, 5.737, 14.418], [9.517, 2.201, 15.137], [1.154, 0.738, 15.768], [9.186, 8.068, 13.57], [1.298, 6.95, 15.906]]}, "structure_after_r2SCAN": {"cell_angstrom": [10.5, 10.5, 30.0], "elements": "Si O O Si Si Si Si O O Si Si O Si O O O O O O Si O O Si O O O O Si O Si O Si O O O O O O Si O O O Si O Si O Si Si O Si O Si Si O O Si O O O O O O O Si O Si O O O O O O O O O O Hf O O O O O O Hf Hf O Hf Hf Hf Hf O Hf O O Hf Hf Hf O O O O O O Hf Hf O O O O O O O Hf O O Hf O O O O O Hf O Hf O O O O O O O Hf O Hf O Hf Hf O O O Hf O Hf Hf La O O Sr Sr Sr O O La O O Sr O Sr O O Sr", "tags": "11100111110010101000110110011010100010101011100001110010100110110111010111121121121111111211121121112122112111212211122121112212122112112111221111111111111111111", "positions_angstrom": [[8.34, 9.663, 14.318], [4.45, 4.54, 10.471], [1.323, 8.501, 13.82], [3.596, 3.694, 6.516], [5.059, 10.08, 8.336], [7.467, 4.632, 13.514], [3.566, 5.449, 11.496], [10.352, 9.972, 12.131], [10.261, 1.935, 11.58], [0.076, 8.501, 12.876], [6.963, 6.134, 8.103], [6.933, 4.547, 8.394], [9.636, 7.136, 10.449], [4.485, 0.013, 5.126], [4.326, 6.704, 12.012], [4.47, 0.942, 7.64], [1.882, 0.28, 10.802], [0.477, 1.61, 7.783], [4.698, 9.013, 7.188], [1.615, 8.083, 6.975], [3.011, 4.352, 12.58], [10.446, 5.974, 9.278], [4.222, 6.594, 6.469], [0.23, 4.405, 11.327], [8.363, 3.476, 10.485], [10.227, 4.294, 7.125], [6.672, 10.283, 8.502], [3.468, 0.682, 10.674], [4.111, 3.798, 15.002], [5.058, 1.201, 6.122], [8.853, 3.73, 13.032], [3.952, 9.093, 5.724], [9.074, 8.288, 9.584], [4.401, 7.62, 5.188], [2.312, 8.982, 5.766], [0.42, 6.954, 6.902], [6.68, 3.465, 14.316], [8.428, 6.353, 7.401], [4.414, 3.262, 9.544], [5.656, 6.439, 7.211], [0.201, 7.456, 11.614], [4.059, 3.789, 8.063], [0.301, 0.513, 11.007], [3.382, 2.082, 9.876], [7.292, 3.277, 9.311], [4.502, 2.638, 5.672], [7.608, 0.792, 7.604], [0.862, 3.185, 7.6], [8.03, 2.126, 8.475], [6.982, 6.453, 11.247], [7.574, 10.46, 13.136], [1.069, 4.935, 10.095], [9.959, 5.845, 7.641], [2.048, 3.235, 6.5], [8.591, 6.099, 11.06], [10.395, 0.1, 8.037], [6.625, 6.723, 9.6], [1.39, 3.783, 9.027], [3.802, 5.15, 5.868], [4.326, 10.043, 9.773], [10.018, 0.221, 9.621], [8.996, 0.065, 7.174], [6.635, 5.101, 12.149], [2.918, 4.607, 14.2], [0.916, 9.347, 7.776], [9.515, 3.386, 11.61], [5.898, 2.591, 9.744], [4.683, 9.557, 14.224], [6.688, 1.162, 6.287], [2.281, 5.839, 10.506], [2.917, 7.122, 7.384], [6.769, 7.81, 12.022], [3.042, 0.645, 18.386], [1.494, 9.21, 20.309], [4.8, 3.422, 20.626], [7.425, 1.083, 24.913], [5.917, 3.555, 16.317], [9.76, 10.889, 20.155], [9.354, 6.859, 23.273], [4.105, 7.851, 16.396], [2.323, 4.198, 20.18], [10.619, 4.819, 22.532], [8.852, 9.002, 18.048], [8.06, 10.504, 16.959], [4.548, 6.562, 17.798], [5.596, 5.555, 16.437], [3.337, 9.791, 19.939], [8.82, 3.192, 18.635], [0.898, 3.199, 21.563], [5.952, 6.66, 23.783], [9.744, 8.324, 21.09], [6.28, 3.107, 21.941], [2.688, 5.66, 17.682], [4.265, 10.251, 23.741], [7.765, 11.008, 20.217], [11.015, 6.755, 21.996], [8.291, 8.438, 22.567], [7.527, 2.603, 20.141], [4.084, 0.84, 12.106], [6.508, 7.039, 18.588], [7.337, 5.661, 24.757], [1.644, 3.766, 14.837], [1.057, 8.36, 23.037], [6.185, 10.702, 23.723], [5.859, 7.709, 20.305], [7.154, 9.246, 20.966], [8.098, 3.526, 22.824], [6.824, 6.932, 21.957], [0.658, 6.475, 20.007], [4.261, 8.653, 21.426], [2.676, 3.322, 22.658], [4.455, 8.614, 18.87], [3.429, 1.394, 22.486], [6.75, 8.73, 23.893], [9.397, 1.49, 17.678], [10.461, 8.269, 19.007], [10.039, 4.228, 17.342], [7.07, 1.115, 22.106], [5.31, 4.946, 22.76], [4.348, 0.881, 20.739], [4.198, 7.391, 24.285], [3.685, 5.044, 21.531], [3.801, 1.251, 15.421], [0.937, 0.838, 17.971], [9.233, 10.117, 23.184], [10.577, 1.651, 22.628], [1.082, 9.394, 17.724], [9.589, 3.246, 24.862], [1.786, 2.852, 18.087], [2.525, 6.485, 22.251], [5.145, 2.137, 23.31], [0.983, 5.046, 18.563], [1.937, 1.591, 20.664], [8.867, 1.775, 23.744], [6.805, 10.754, 18.516], [10.872, 10.159, 21.877], [8.991, 4.902, 23.958], [10.25, 3.754, 19.922], [10.529, 6.778, 17.655], [4.413, 2.983, 17.612], [3.148, 8.518, 23.041], [2.143, 10.449, 22.789], [3.432, 2.512, 19.413], [2.795, 2.688, 16.242], [5.14, 7.388, 14.176], [7.823, 5.837, 14.459], [4.497, 6.168, 20.075], [7.552, 9.661, 10.902], [8.11, 6.5, 16.817], [2.455, 10.544, 13.896], [9.244, 10.718, 15.173], [7.445, 3.981, 17.467], [5.677, 1.138, 13.892], [7.342, 9.099, 15.517], [6.663, 1.448, 16.101], [4.83, 10.095, 16.871], [3.001, 6.154, 14.478], [9.832, 2.763, 15.335], [1.237, 1.281, 16.091], [9.184, 8.395, 13.7], [1.716, 7.447, 16.023]]}, "run_times": ["melt and quench of 2 cells with the learned potential PET-MAD, 64 runs (161 atoms): 2,054 to 5,359 s each on 4 vCPUs (AMD EPYC, Intel Xeon).", "r²SCAN relaxation, 128 runs (161 atoms): 134 to 1,491 s each on 16 vCPUs (AMD EPYC, Intel Xeon).", "HSE06 single point, 4 runs (161 atoms): 350 to 534 s each on 16 vCPUs (AMD EPYC)."]}